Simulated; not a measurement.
{"formula": "NdFe4Sb12", "space_group": "Im-3", "property": "surface energy and work function", "of": {"face": "(1 1 1)", "terminations": ["NdSb3 (out of NdSb6), with 3 Sb at 0.91 Å, 3 Fe (out of 4 Fe) at 1.31 Å and 3 Sb at 1.71 Å beneath it as cut", "Fe (out of 4 Fe), with 3 Sb (out of NdSb6) at 1.35 Å and 3 Sb at 2.25 Å beneath it as cut"]}, "method": {"name": "r²SCAN on a slab", "program": "our DFT code", "known_error": "In our r²SCAN tests on four faces of Fe and Ni, work functions were 0.25 to 1.0 eV too low, and Fe's mean surface energy matched measurement; other magnets' are untested."}, "notes": ["The slab was started in the crystal's magnetic order, and no other was tried at the face.", "The surface stress is rough: in our test on one face of a metal, it went from 0.8 to 1.9 N/m with the mesh and the thickness.", "The moments are sizes, for each element's outermost atoms, however deep those lie. Each is within a sphere whose radius is about 0.4 of its atom's shortest bond, so a change in that bond at the face changes the value by that alone.", "The cut isn't flat, but goes round some atoms.", "The cut breaks 8.2 Fe–Sb (2.56 Å), 4.1 Nd–Sb (3.41 Å) and 4.1 Sb–Sb (3.02 Å) bonds per nm², for the two new faces together.", "The slab's two sides differ, so its energy and stress are their means, and any pair of numbers is in the order of the terminations.", "The slab is bare and stoichiometric. A learned potential (PET-OMat) chose its cut and starting positions, from which r²SCAN relaxed it, with its middle held. A reconstruction may have been missed, and no other thickness was tried.", "The values leave out spin–orbit coupling.", "The remaining notes are on the crystal's structure and ground state.", "Nd is calculated as trivalent, with its 4f electrons held in the core, so their moment and levels are left out. Its PAW file is pslibrary's, regenerated with an added f projector that was set by agreement with VASP.", "r²SCAN puts the magnetic metals Cr, Fe and Co too low in energy beside many of their compounds, so one that has been made can seem unstable, most of all where that element is among its competing phases.", "r²SCAN can give a metal moments that are too large, or that the real one lacks, and can choose the wrong order."], "caution": "Some of these results are doubtful; see the notes after them.", "structure": {"cell": {"a": 9.175}, "sites": [["Nd", "2a", 0, 0, 0], ["Fe", "8c", 0.25, 0.25, 0.25], ["Sb", "24g", 0, 0.1606, 0.3354]], "relaxed_in": "r²SCAN", "starting_structure": "a calculated one from the Materials Project", "slab": {"atoms": 68, "thickness_A": 10.6, "surface_cell": {"a": 12.98, "b": 12.98, "gamma": 60.0}}}, "values": {"mean_surface_energy_J_per_m2": 0.87, "work_function_eV": [4.37, 4.3], "mean_tensile_surface_stress_averaged_over_directions_N_per_m": 0.1, "outer_atoms_move_out_from_slab_middle_A": [{"Nd": -0.48, "Sb": 0.04}, {"Fe": -0.33}], "moment_within_spheres_of_topmost_atoms_μB": [{"Fe": 2.5}, {"Fe": 3.14}], "their_moment_within_spheres_in_the_crystal_μB": [{"Fe": 1.24}, {"Fe": 1.24}]}, "ground_state": {"method": "r²SCAN", "program": "our DFT code", "energy_above_hull_meV_per_atom": 63, "magnetic_order_without_4f_moments": "antiferromagnetic"}, "notes_on_the_results": {"notes": ["Those differ slightly, which adds to the error of any difference between the runs, and can by itself fail a check.", "The final run leaves forces of up to 0.21 eV/Å, so the slab isn't fully relaxed.", "Another cut of this face gives 0.87 J/m², as the mean of its two sides.", "Another cut of this face gives 0.84 J/m², as the mean of its two sides."]}, "run_times": {"this_property": ["The learned potential PET-OMat, first guess at the structure, which DFT may not use (34 atoms): 7 s on 4 vCPUs (AMD EPYC).", "The learned potential PET-OMat, screening and relaxations of candidate slabs, 3 runs (at most 96 atoms): from 1.7 min (1 face) to 2.6 min (3 faces) on 16 vCPUs (AMD EPYC), summing to 6.7 min.", "Our DFT code, r²SCAN relaxation in a fixed cell, 6 runs (68 atoms, spin-polarised, cell with vacuum): from 6.5 min (12 k-points, 7 steps) to 38 min (9 k-points, 23 steps) on 16 vCPUs, summing to 1.7 h.", "Our DFT code, r²SCAN single point, 8 runs (spin-polarised): from 4.1 min (34 atoms, 288 k-points) to 24 min (68 atoms, 30 k-points, cell with vacuum) on 16 vCPUs (AMD EPYC), summing to 89 min.", "Our DFT code, r²SCAN single point (68 atoms, 25 k-points, spin-polarised, cell with vacuum): 32 min on 32 vCPUs (Intel Xeon).", "Together these used 70 vCPU-hours.", "These runs were for 6 cuts of its faces together."]}}